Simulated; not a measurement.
{"formula": "Rb2PbNpS4", "space_group": "P2/m", "property": "magnetic ordering temperature, exchange couplings and magnons", "method": {"name": "r²SCAN+rVV10 fit to collinear orders' energies, with a classical Monte Carlo", "program": "The DFT code and UppASD 6.0.2", "known_error": "Our tests had too few crystals with such spins to give its error."}, "notes": ["The couplings are from the energies of collinear orders, with the relaxed crystal held. 16 runs were made, in cells of up to 32 atoms. The k-meshes have 12 to 27 points.", "The Curie–Weiss temperature is much rougher than an ordering temperature, and can have the wrong sign where couplings compete.", "With the same couplings, quantum spins S would have mean-field and Curie–Weiss temperatures (S + 1)/S times as large as these classical ones.", "The remaining notes are on the crystal's structure and ground state.", "A partly filled 5f shell has several states in r²SCAN, and a calculation can end in one that is up to 0.1 eV per atom above the lowest, with another gap and another ranking of the magnetic orders.", "The ground state's moments on neptunium are the spins alone, without the orbital moments that spin–orbit coupling brings. The real moments on neptunium, and their order, may be quite different, or they may vanish.", "r²SCAN puts the filled 5f levels of neptunium too high and the empty ones too low, so the real gap may be much wider than r²SCAN's.", "r²SCAN+rVV10 can choose the wrong magnetic order, or give one to a crystal that really has none."], "caution": "Some of these results are doubtful; see the notes after them.", "values": {"neel_temperature_K": null}, "structure": {"cell": {"a": 7.336, "b": 4.165, "c": 7.888, "beta": 107.23}, "sites": [["Rb", "1a", 0, 0, 0], ["Rb", "1e", 0.5, 0.5, 0], ["Pb", "1f", 0, 0.5, 0.5], ["Np", "1g", 0.5, 0, 0.5], ["S", "2m", 0.2625, 0, 0.6989], ["S", "2n", 0.2879, 0.5, 0.3055]], "relaxed_in": "r²SCAN+rVV10", "starting_structure": "a calculated one from the Alexandria database"}, "ground_state": {"method": "r²SCAN+rVV10", "program": "dft", "energy_above_hull_meV_per_atom": 0, "magnetic_order": "antiferromagnetic"}, "notes_on_the_results": {"notes": ["Because of the f moments of Np, none of the figures below is given as a value.", "They are fitted to E = −Σ J e·e over pairs of unit vectors, so a positive J favours parallel spins. There are 5 couplings, out to 8.4 Å, which take in those of longer bonds. Of the couplings, 1 is too small to tell from none, and taken as none. The fit misses the energies by 0.02 meV per spin, where those energies span 8.7 meV per spin. The spins are Np 3.0 μB, by the orders' net moments. Spin–orbit coupling is left out, and the functional describes the f moments of Np badly, so what follows may be far from the truth.", "The chief couplings in meV, each with the first atom's number of such neighbours and how their spins lie: Np–Np +4.06 (2 at 4.16 Å, parallel), −0.26 (2 at 7.34 Å, opposed), −0.12 (2 at 8.33 Å, parallel), −0.06 (4 at 8.44 Å, opposed).", "All of one atom's couplings add up to: Np +8.63 meV. In such a sum each counts as positive where it favours this order. In the model, parallel spins lie 0.76 meV per spin above this order, with the structure held.", "In the model this order is stable against every small turn, so no spiral, canting or other order lies lower.", "In a classical Monte Carlo (UppASD) it orders at 8.4 K, against 33 K in mean field. In one direction its order has next to no stiffness, since its layers or chains are hardly coupled or since couplings cancel, and a lone layer or chain of such spins never quite orders. So the Monte Carlo's figure is only an estimate: the temperature at which the order spreads across the finite sample that was simulated, or across one of its layers. Whether and where the real crystal orders would depend on its anisotropy and on quantum fluctuations, which are left out. The Curie–Weiss temperature is +28 K for these classical spins.", "Magnons, by UppASD's linear spin-wave theory without anisotropy: their band is 11 meV wide, and long waves travel at 1.0 km/s in the fastest direction. The long waves' speed in the slowest direction couldn't be settled."]}, "run_times": {"this_property": ["r²SCAN+rVV10 single point, 16 runs (spin-polarised): from 36 s (16 atoms, 24 k-points) to 3.0 min (32 atoms, 12 k-points) on 16 vCPUs, summing to 23 min.", "UppASD, classical Heisenberg Monte Carlo temperature scan with the model's ground state and spin waves (2 spins and 10 couplings per cell, supercells of some thousands of spins): 19 s on 16 vCPUs (AMD EPYC).", "Together these used 6.2 vCPU-hours."]}}